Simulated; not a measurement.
{"formula": "U2O3Br4", "space_group": "C2/m", "property": "electric field gradients and quadrupole couplings", "method": {"name": "r²SCAN+rVV10", "program": "dft", "known_error": "In our tests on 74 crystals, none a known magnet or with a U, 83 quadrupole couplings lay typically 10% from the measured ones, but small ones can be far off, and in four salts with nearly degenerate d orbitals Fe's Mössbauer splittings were mostly 1.6 to 3 times too large."}, "notes": ["The gradients are for atoms at rest. Vzz is the tensor's principal value of largest size. A coupling is the size of eQVzz/h, for the isotope's tabulated quadrupole moment Q (Stone, IAEA, INDC(NDS)-0833, 2021). A site's number counts its element's sites in the structure's order.", "Spin–orbit coupling is left out, which can move the gradients at and beside U. In our tests it moved some heavy elements' by next to nothing, and Bi's in Bi₂Se₃ by over half.", "The gradients are those of the magnetic state, whose order, uneven filling of the orbitals or slight distortion can give a site a gradient or an asymmetry that the structure's symmetry forbids. Where it makes a site's atoms differ, the largest is given. An NQR line leaves out the hyperfine field of that order, which would split it.", "The remaining notes are on the crystal's structure and ground state.", "A partly filled 5f shell has several states in r²SCAN, and a calculation can end in one that is up to 0.1 eV per atom above the lowest, with another gap and another ranking of the magnetic orders.", "The ground state's moments on uranium are the spins alone, without the orbital moments that spin–orbit coupling brings. The real moments on uranium, and their order, may be quite different, or they may vanish.", "r²SCAN puts the filled 5f levels of uranium too high and the empty ones too low, so the real gap may be much wider than r²SCAN's, as it was by 1.5 to 2 eV in our tests of three dioxides.", "With spin–orbit coupling a gap in r²SCAN+rVV10 is usually too narrow, so it needn't be nearer the real one than the gap without.", "r²SCAN+rVV10 can choose the wrong magnetic order, or give one to a crystal that really has none."], "structure": {"cell": {"a": 17.37, "b": 4.102, "c": 7.56, "beta": 108.3}, "sites": [["U", "4i", 0.0571, 0, 0.2822], ["O", "2a", 0, 0, 0], ["O", "4i", 0.4456, 0, 0.7091], ["Br", "4i", 0.1035, 0, 0.6832], ["Br", "4i", 0.2052, 0, 0.2488]], "relaxed_in": "r²SCAN+rVV10", "starting_structure": "a calculated one from the Alexandria database"}, "values": {"sites": {"U": {"Vzz_1e21_V_per_m2": null}, "O1": {"Vzz_1e21_V_per_m2": -2.08, "asymmetry": 0.43, "isotope": "17O", "quadrupole_coupling_size_MHz": 1.29, "highest_NQR_line_MHz": 0.373}, "O2": {"Vzz_1e21_V_per_m2": 2.53, "asymmetry": 0.29, "isotope": "17O", "quadrupole_coupling_size_MHz": 1.57, "highest_NQR_line_MHz": 0.463}, "Br1": {"Vzz_1e21_V_per_m2": -15.7, "asymmetry": 0.37, "Vzz_axis": "along b", "isotope": "79Br", "quadrupole_coupling_size_MHz": 117, "highest_NQR_line_MHz": 60.0}, "Br2": {"Vzz_1e21_V_per_m2": 10.4, "asymmetry": 0.68, "Vzz_axis": "along a (towards a neighbouring U)", "isotope": "79Br", "quadrupole_coupling_size_MHz": 78.0, "highest_NQR_line_MHz": 41.9}}}, "ground_state": {"method": "r²SCAN+rVV10", "program": "dft", "energy_above_hull_meV_per_atom": 35, "magnetic_order": "antiferromagnetic"}, "notes_on_the_results": {"notes": ["In 10²¹ V/m², Vzz comes out as −42.9 (asymmetry 0.57) at U. That isn't given as a value, since the f shell may be partly filled, and this calculation can't be relied on for which of its orbitals are filled.", "By Löwdin's projections, Br1's p orbital along the axis of Vzz holds 1.84 electrons, and the two across it 1.68 each on average; Br2's p orbital along the axis of Vzz holds 1.65 electrons, and the two across it 1.80 each on average. These counts move charge from anions to cations, so they compare only between sites with like neighbours, and to about 0.03 electron. In our tests an imbalance of under 0.2 electron followed the gradient poorly.", "The remaining notes are on the crystal's structure and ground state.", "The crystal's relaxation began in space group P-1 with 9 atoms in the primitive cell, and ended within 0.03 Å of the higher symmetry of space group C2/m."]}, "run_times": {"this_property": ["r²SCAN+rVV10 single point with electric field gradients (18 atoms, 96 k-points, spin-polarised): 2.4 min on 16 vCPUs (Intel Xeon).", "r²SCAN+rVV10 single point (18 atoms, 96 k-points, spin-polarised): 2.1 min on 16 vCPUs (Intel Xeon).", "Together these used 73 vCPU-minutes."]}}